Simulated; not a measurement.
{"material": "amorphous SiO₂/largely crystalline HfO₂ with an oxide layer of 75% Lu and 25% Ge", "family": "dipole layers between amorphous silica and largely crystalline hafnia", "design": {"dopant": "Ge", "codopant": "Lu", "share": 75}, "added_cations_1e14_per_cm2": {"Ge": 1.81, "Lu": 5.44}, "method": "Learned potentials made this structure. NEP89 quenched the two films, and PET-MAD relaxed them, and then, with every mass set to 25 u, melted the middle of the stack at 5000 K, held it at 3200 K for 4.5 ps, cooled it to 1400 K in 9 ps and then to 100 K, and relaxed it. r²SCAN at 500 eV (PAW, Γ point, dipole correction) then relaxed it for up to 12 steps, towards 0.12 eV/Å. Atoms tagged 0 stayed where the potentials put them, and those tagged 2 moved as one body. The undoped stacks' and crystalline oxides' values were calculated beforehand in the DFT code, with the same PAW files. A threshold shift is the vacuum step of a blank, which is the same stack with a layer of HfO₂, less this stack's.", "check_against_measurements": "This method missed its check: for six elements, differences between mean shifts were 0.32 V off, where 0.25 was allowed and predicting no change gives 0.44. That supports a large change's direction, and not its size. The other quantities are unchecked. No measured shift was compared for Ge. No measured shift was compared for Lu.", "limits": "There is no silicon channel, gate metal or fixed charge, and the layer was put at the interface by hand. The potentials have no explicit long-range electrostatics. PET-MAD's energies favour large dipoles more than r²SCAN's do, so it probably exaggerates differences between layers. The slab's free faces can set its gap. The melt's height is fixed by an assumed volume for each oxide, which the added thickness mostly repeats.", "note": "This is one small glass. Its step scatters from glass to glass by 0.6 to 1.2 V, depending on the layer, so only the mean of many is a prediction. A state's shares are as the DFT code divides it among the atoms, and another division would give other shares.", "zero_of_the_shifts": "The blank only adds HfO₂ to HfO₂, which should shift nothing, yet its vacuum step lies 0.26 ± 0.05 V from that of the stack with no layer, for an unknown cause. So the zero of these shifts is unsure by about that much, and those from the blank were mostly more negative than the measured ones. This layer's mean shift is negative from the blank and positive from the stack with no layer, so the calculation doesn't show which way it moves a threshold.", "threshold_shift_of_all_cells_V": {"mean": -0.256, "standard_error": 0.082, "cells": 127, "mean_from_the_stack_with_no_layer": 0.015}, "r2SCAN": {"vacuum_step_hafnia_less_silica_eV": -1.051, "slab_gap_eV": 3.965, "highest_filled_state_shares": {"O": 0.95, "Si": 0.0, "Hf": 0.04, "Lu": 0.0, "Ge": 0.0}, "lowest_empty_state_shares": {"O": 0.63, "Si": 0.04, "Hf": 0.07, "Lu": 0.11, "Ge": 0.15}, "threshold_shift_V": -0.344, "largest_force_left_eV_per_angstrom": 0.119, "dopants": {"Ge": {"effective_coordination_number": 3.92, "oxygen_bond_angstrom": 1.763, "share_of_its_oxygens_on_Si": 0.12, "share_of_its_oxygens_on_Hf": 0.88}, "Lu": {"effective_coordination_number": 4.46, "oxygen_bond_angstrom": 2.154, "share_of_its_oxygens_on_Si": 0.64, "share_of_its_oxygens_on_Hf": 0.41}}, "Si_O_Si_bridges": 41, "oxygens_on_one_Si": 14, "O_O_bonds": 0}, "structure_from_the_learned_potentials": {"cell_angstrom": [10.5, 10.5, 29.0], "elements": "O O Si O Si O O O O O Si Si O O O O O O O Si O O Si O O O O O Si O O O O Si O Si O Si O O Si O O O Si O O O Si O Si Si Si Si Si O O O O O O O O O Si Si Si Si O Si O Si O O O Hf O O O O O O O Hf Hf O O O O O Hf Hf O O O O O O Hf Hf O O Hf O Hf O O Hf Hf O Hf Hf O O Hf O Hf O O Hf O O O O O O Hf O Hf O O Hf O O O Hf O Hf Hf O O Hf Hf O O Lu O O Lu Lu O O Ge O Lu O O O Lu O O O Ge O Lu", "tags": "111011001000011111000100110010101011101010011011010000000011000001111111212212121112222111212211112111111221122112221222212122221122111211222112111111111111111111111", "positions_angstrom": [[2.625, 3.3, 11.397], [10.43, 4.159, 9.589], [1.849, 0.619, 9.47], [2.556, 7.418, 8.669], [3.191, 1.882, 11.87], [10.039, 0.053, 14.418], [2.048, 0.667, 7.842], [3.734, 3.728, 5.908], [1.405, 9.61, 9.776], [0.396, 8.59, 7.624], [4.088, 7.032, 8.319], [5.14, 9.681, 6.79], [4.251, 5.845, 7.231], [7.225, 6.082, 14.037], [1.426, 3.144, 15.336], [0.018, 3.227, 12.183], [0.433, 7.183, 9.963], [2.046, 5.844, 11.744], [7.866, 5.01, 7.52], [4.957, 4.532, 6.593], [5.914, 10.472, 7.991], [8.214, 0.032, 9.272], [1.022, 4.642, 8.482], [4.654, 8.32, 7.529], [6.575, 1.499, 10.74], [6.368, 8.873, 10.111], [7.579, 8.41, 7.82], [7.849, 2.363, 8.259], [10.388, 2.879, 10.613], [9.134, 9.117, 5.748], [0.749, 1.695, 9.934], [1.551, 3.405, 7.57], [6.881, 4.498, 9.821], [1.189, 8.236, 8.973], [6.806, 1.319, 13.646], [0.742, 6.837, 11.559], [6.743, 6.554, 11.405], [7.139, 3.821, 8.339], [4.523, 4.899, 11.126], [9.204, 5.132, 5.376], [2.92, 4.807, 10.889], [6.347, 9.361, 5.714], [3.873, 10.435, 6.117], [2.395, 4.937, 9.355], [6.683, 8.242, 11.585], [7.524, 7.031, 5.633], [7.272, 6.563, 16.372], [3.037, 0.887, 10.595], [2.306, 0.413, 6.258], [7.106, 8.821, 15.11], [7.704, 5.474, 5.971], [7.001, 9.549, 8.814], [0.225, 5.644, 5.764], [2.143, 3.384, 6.028], [7.676, 8.526, 6.195], [5.615, 3.677, 7.81], [6.231, 4.824, 5.564], [2.024, 1.841, 5.525], [5.097, 6.634, 9.472], [8.894, 2.286, 10.639], [0.423, 7.21, 5.308], [0.58, 5.734, 7.358], [1.295, 9.807, 5.593], [1.266, 4.502, 5.2], [0.193, 8.676, 6.033], [5.836, 5.596, 10.462], [7.458, 2.211, 14.962], [7.852, 1.53, 9.706], [9.91, 6.201, 12.228], [6.291, 2.134, 12.228], [4.698, 1.832, 12.434], [7.729, 7.28, 15.005], [9.185, 6.856, 21.966], [5.904, 5.255, 17.976], [7.435, 9.608, 23.739], [5.688, 8.319, 23.36], [7.425, 8.201, 19.862], [2.189, 4.336, 21.776], [6.443, 3.201, 15.67], [3.939, 1.926, 23.798], [0.411, 8.165, 19.8], [3.913, 0.28, 20.092], [0.474, 2.998, 20.237], [9.191, 3.077, 23.364], [0.436, 0.492, 22.265], [5.693, 4.327, 21.779], [0.441, 1.926, 23.793], [4.108, 8.981, 15.469], [0.412, 0.211, 20.025], [7.25, 3.006, 19.368], [9.186, 8.32, 23.358], [9.195, 9.216, 19.642], [3.932, 9.61, 23.734], [7.436, 7.168, 23.786], [2.949, 9.841, 17.916], [3.775, 4.083, 14.864], [3.859, 5.264, 20.166], [7.417, 5.467, 20.136], [7.437, 5.737, 22.26], [5.603, 4.276, 19.647], [9.103, 5.395, 18.186], [1.8, 4.762, 17.96], [5.666, 9.383, 19.663], [4.133, 2.967, 19.076], [2.354, 9.007, 19.705], [3.934, 7.17, 23.786], [3.937, 4.365, 23.732], [2.311, 3.967, 19.685], [2.144, 5.097, 16.075], [0.432, 9.611, 23.73], [3.935, 5.739, 22.26], [7.411, 6.724, 18.389], [9.127, 10.467, 18.046], [7.441, 1.924, 23.801], [3.937, 0.492, 22.272], [0.438, 4.366, 23.727], [3.913, 8.053, 17.122], [5.691, 9.578, 21.781], [2.188, 6.858, 21.962], [5.691, 3.074, 23.366], [2.19, 1.606, 21.977], [5.505, 8.703, 12.576], [5.686, 6.852, 21.969], [4.094, 8.189, 19.993], [2.184, 9.582, 21.776], [9.189, 4.331, 21.776], [2.19, 3.078, 23.362], [5.69, 1.603, 21.984], [7.6, 1.334, 18.301], [7.52, 0.268, 20.072], [9.188, 1.606, 21.98], [7.438, 0.489, 22.273], [0.436, 5.465, 20.058], [5.746, 0.464, 18.139], [1.911, 2.002, 18.347], [2.186, 8.322, 23.355], [3.816, 6.217, 16.25], [3.802, 1.147, 18.088], [0.436, 5.741, 22.254], [7.441, 4.364, 23.734], [9.181, 9.581, 21.779], [9.16, 4.124, 19.676], [0.373, 6.634, 18.269], [0.437, 7.17, 23.782], [8.755, 3.033, 14.368], [5.478, 9.83, 14.249], [2.419, 1.627, 13.354], [2.226, 7.497, 18.225], [8.947, 9.662, 16.064], [8.447, 4.808, 12.831], [6.784, 3.619, 12.401], [3.813, 1.435, 16.004], [3.054, 2.498, 14.885], [7.806, 1.075, 16.104], [0.116, 2.078, 13.975], [1.08, 8.219, 12.292], [5.755, 8.141, 17.959], [9.166, 7.927, 17.912], [9.844, 8.791, 13.144], [9.468, 2.459, 18.326], [8.107, 8.751, 12.099], [0.755, 6.379, 16.218], [0.369, 1.68, 19.071], [9.276, 7.741, 14.887], [5.688, 5.108, 15.776]]}, "structure_after_r2SCAN": {"cell_angstrom": [10.5, 10.5, 29.0], "elements": "O O Si O Si O O O O O Si Si O O O O O O O Si O O Si O O O O O Si O O O O Si O Si O Si O O Si O O O Si O O O Si O Si Si Si Si Si O O O O O O O O O Si Si Si Si O Si O Si O O O Hf O O O O O O O Hf Hf O O O O O Hf Hf O O O O O O Hf Hf O O Hf O Hf O O Hf Hf O Hf Hf O O Hf O Hf O O Hf O O O O O O Hf O Hf O O Hf O O O Hf O Hf Hf O O Hf Hf O O Lu O O Lu Lu O O Ge O Lu O O O Lu O O O Ge O Lu", "tags": "111011001000011111000100110010101011101010011011010000000011000001111111212212121112222111212211112111111221122112221222212122221122111211222112111111111111111111111", "positions_angstrom": [[2.661, 3.274, 11.332], [10.399, 4.144, 9.543], [1.85, 0.609, 9.459], [2.556, 7.418, 8.669], [3.203, 1.856, 11.815], [10.036, 0.107, 14.293], [2.048, 0.667, 7.842], [3.734, 3.728, 5.908], [1.375, 9.613, 9.774], [0.396, 8.59, 7.624], [4.088, 7.032, 8.319], [5.14, 9.681, 6.79], [4.251, 5.845, 7.231], [7.195, 6.176, 13.911], [1.451, 3.156, 15.245], [0.037, 3.295, 12.125], [0.442, 7.17, 9.956], [2.045, 5.803, 11.746], [7.866, 5.01, 7.52], [4.957, 4.532, 6.593], [5.914, 10.472, 7.991], [8.218, 0.026, 9.268], [1.022, 4.642, 8.482], [4.654, 8.32, 7.529], [6.56, 1.533, 10.691], [6.343, 8.88, 10.094], [7.579, 8.41, 7.82], [7.849, 2.363, 8.259], [10.387, 2.88, 10.583], [9.134, 9.117, 5.748], [0.764, 1.693, 9.936], [1.551, 3.405, 7.57], [6.892, 4.498, 9.813], [1.189, 8.236, 8.973], [6.848, 1.374, 13.555], [0.794, 6.846, 11.549], [6.781, 6.554, 11.353], [7.139, 3.821, 8.339], [4.528, 4.908, 11.114], [9.204, 5.132, 5.376], [2.929, 4.794, 10.875], [6.347, 9.361, 5.714], [3.873, 10.435, 6.117], [2.388, 4.944, 9.35], [6.686, 8.237, 11.553], [7.524, 7.031, 5.633], [7.263, 6.637, 16.226], [3.066, 0.858, 10.546], [2.306, 0.413, 6.258], [7.084, 8.914, 14.999], [7.704, 5.474, 5.971], [7.001, 9.549, 8.814], [0.225, 5.644, 5.764], [2.143, 3.384, 6.028], [7.676, 8.526, 6.195], [5.615, 3.677, 7.81], [6.231, 4.824, 5.564], [2.024, 1.841, 5.525], [5.103, 6.63, 9.463], [8.91, 2.246, 10.64], [0.423, 7.21, 5.308], [0.58, 5.734, 7.358], [1.295, 9.807, 5.593], [1.266, 4.502, 5.2], [0.193, 8.676, 6.033], [5.842, 5.591, 10.448], [7.465, 2.29, 14.858], [7.856, 1.526, 9.691], [9.936, 6.287, 12.232], [6.284, 2.177, 12.174], [4.705, 1.807, 12.404], [7.707, 7.379, 14.876], [9.188, 6.896, 21.794], [5.905, 5.302, 17.802], [7.438, 9.648, 23.567], [5.691, 8.359, 23.188], [7.428, 8.251, 19.704], [2.192, 4.376, 21.604], [6.426, 3.272, 15.535], [3.942, 1.966, 23.626], [0.404, 8.207, 19.639], [3.911, 0.323, 19.924], [0.48, 3.041, 20.082], [9.194, 3.117, 23.192], [0.44, 0.532, 22.093], [5.696, 4.367, 21.607], [0.444, 1.966, 23.621], [4.082, 9.006, 15.317], [0.419, 0.263, 19.869], [7.252, 3.061, 19.209], [9.189, 8.36, 23.186], [9.2, 9.262, 19.485], [3.935, 9.65, 23.562], [7.439, 7.208, 23.614], [2.962, 9.883, 17.75], [3.776, 4.121, 14.672], [3.858, 5.306, 19.994], [7.416, 5.517, 19.967], [7.44, 5.776, 22.088], [5.601, 4.327, 19.471], [9.098, 5.454, 18.021], [1.809, 4.816, 17.787], [5.669, 9.422, 19.496], [4.142, 3.015, 18.899], [2.351, 9.051, 19.54], [3.937, 7.21, 23.614], [3.94, 4.405, 23.559], [2.314, 4.013, 19.51], [2.13, 5.15, 15.898], [0.436, 9.651, 23.558], [3.938, 5.779, 22.088], [7.404, 6.78, 18.232], [9.165, 10.552, 17.91], [7.444, 1.964, 23.628], [3.941, 0.532, 22.1], [0.442, 4.406, 23.555], [3.9, 8.083, 16.973], [5.694, 9.618, 21.609], [2.191, 6.898, 21.79], [5.694, 3.114, 23.194], [2.193, 1.646, 21.805], [5.499, 8.659, 12.543], [5.69, 6.892, 21.797], [4.088, 8.235, 19.827], [2.188, 9.622, 21.604], [9.192, 4.371, 21.604], [2.193, 3.118, 23.19], [5.693, 1.643, 21.812], [7.603, 1.394, 18.17], [7.531, 0.316, 19.913], [9.191, 1.646, 21.808], [7.442, 0.529, 22.101], [0.437, 5.508, 19.881], [5.759, 0.51, 17.986], [1.918, 2.036, 18.193], [2.189, 8.362, 23.183], [3.8, 6.256, 16.098], [3.816, 1.188, 17.938], [0.439, 5.781, 22.082], [7.445, 4.404, 23.562], [9.184, 9.621, 21.607], [9.166, 4.182, 19.507], [0.365, 6.683, 18.098], [0.44, 7.21, 23.61], [8.759, 3.113, 14.271], [5.435, 9.915, 14.136], [2.404, 1.614, 13.271], [2.207, 7.552, 18.054], [8.952, 9.734, 15.94], [8.428, 4.887, 12.742], [6.743, 3.673, 12.343], [3.863, 1.472, 15.855], [3.077, 2.535, 14.757], [7.822, 1.158, 15.988], [0.117, 2.117, 13.901], [1.187, 8.222, 12.256], [5.743, 8.189, 17.809], [9.16, 8.0, 17.744], [9.898, 8.824, 13.032], [9.471, 2.528, 18.174], [8.111, 8.759, 12.037], [0.734, 6.411, 16.046], [0.368, 1.729, 18.909], [9.259, 7.821, 14.777], [5.678, 5.199, 15.594]]}, "run_times": ["melt and quench of 2 cells with the learned potential PET-MAD, 64 runs (165 atoms): 2,014 to 6,081 s each on 4 vCPUs (AMD EPYC, Intel Xeon).", "r²SCAN relaxation, 128 runs (165 atoms): 111 to 1,196 s each on 16 vCPUs (AMD EPYC, Intel Xeon).", "HSE06 single point, 4 runs (165 atoms): 721 to 975 s each on 16 vCPUs (AMD EPYC, Intel Xeon)."]}